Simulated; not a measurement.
{"formula": "KTaSBr4", "space_group": "C2", "property": "band gap", "method": {"name": "HSE06, without phonons or spin–orbit coupling, but for the values that name the coupling", "program": "dft", "known_error": "We have no test on such crystals, and in our tests on other compounds of early transition metals HSE06 was usually wider than the measured gap, mostly an edge of absorption, by 0.4 to 1.0 eV."}, "notes": ["HSE06's band edges were sought on its k-mesh, at points where the ground state's bands lie at or near their edges, and where its own levels pointed to a narrower gap. So a place that symmetry doesn't fix is usually taken from those bands, and is only rough.", "The change that spin–orbit coupling makes to the gap is from HSE06 made self-consistent with it.", "Coordinates of k are in the reciprocal axes of the conventional cell."], "caution": "The crystal's structure or ground state is in some doubt; see the notes after the results.", "structure": {"cell": {"a": 12.18, "b": 4.993, "c": 7.252, "beta": 109.35}, "sites": [["K", "2a", 0, 0, 0], ["Ta", "2b", 0, 0.5766, 0.5], ["S", "2b", 0, 0.011, 0.5], ["Br", "4c", 0.146, 0.4948, 0.3262], ["Br", "4c", 0.1594, 0.4928, 0.8239]], "relaxed_in": "r²SCAN+rVV10", "starting_structure": "a calculated one, made by putting other elements into a structure from the Materials Project or the Crystallography Open Database and relaxing it with the learned potential PET-OMat"}, "values": {"band_gap_eV": 2.87, "gap_type": "indirect", "valence_top_at": "near k = (1, 0.4, 0)", "conduction_bottom_at": "zone-boundary point k = (1, 0, 0)", "least_direct_gap_eV": 3.02, "least_direct_gap_at": "near k = (1, 0.38, 0)", "band_gap_with_spin_orbit_eV": 2.8, "least_direct_gap_with_spin_orbit_eV": 2.98}, "ground_state": {"method": "r²SCAN+rVV10", "program": "dft", "energy_above_hull_meV_per_atom": 24, "band_gap_eV": 2.17, "band_gap_with_spin_orbit_eV": 2.11, "magnetic_order": "none"}, "notes_on_the_results": {"notes": ["The remaining notes are on the crystal's structure and ground state.", "The crystal's strongest bonds, judged by their lengths, formed layers before its relaxation, and now form a three-dimensional network."]}, "run_times": {"this_property": ["HSE06 single point with band energies, 2 runs (7 atoms): 12 s (30 k-points, bands at 3 k-points) and 20 s (50 k-points, bands at 7 k-points) on 16 vCPUs (Intel Xeon).", "HSE06+SOC single point with band energies (7 atoms, 30 k-points, bands at 3 k-points): 67 s on 16 vCPUs (Intel Xeon).", "Together these used 26 vCPU-minutes."]}}